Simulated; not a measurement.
{"formula": "Fe5IrSi2", "space_group": "P-4m2", "property": "magnetic moments under pressure", "method": {"name": "r²SCAN, from cells of slightly less and more volume with the shape and atoms relaxed, at 0 K", "program": "dft", "known_error": "In our tests of r²SCAN on three strongly magnetic metals, the net moment's fall with pressure was within 12% of the measured one in two of them, but three times too small in YFe₂, and in 29 crystals whose d ln m/d ln V was 1 or more, another meta-GGA found no magnetic order in half, and typically differed by a factor of two in the rest."}, "notes": ["The values leave out spin–orbit coupling.", "The remaining notes are on the crystal's structure and ground state.", "r²SCAN puts the magnetic metals Cr, Fe and Co too low in energy beside many of their compounds, so one that has been made can seem unstable, most of all where that element is among its competing phases.", "r²SCAN can give a metal moments that are too large, or that the real one lacks, and can choose the wrong order."], "structure": {"cell": {"a": 4.045, "c": 5.697}, "sites": [["Fe", "1a", 0, 0, 0], ["Fe", "1b", 0.5, 0.5, 0], ["Fe", "1c", 0.5, 0.5, 0.5], ["Fe", "2g", 0, 0.5, 0.2327], ["Ir", "1d", 0, 0, 0.5], ["Si", "2g", 0, 0.5, 0.7551]], "relaxed_in": "r²SCAN", "starting_structure": "a calculated one from the Open Quantum Materials Database"}, "values": {"log_moment_slope_with_log_volume": 1.28, "hydrostatic_bulk_modulus_GPa": 194}, "ground_state": {"method": "r²SCAN", "program": "dft", "energy_above_hull_meV_per_atom": 11, "magnetic_order": "ferromagnetic"}, "notes_on_the_results": {"notes": ["With 2% less and more volume (steps of 0.02 in ln V), and the shape and atoms relaxed, in the same magnetic order, the pressure changes by +4.00 and −3.77 GPa, which is a bulk modulus of 194 GPa. Each 1% of volume changes a by 0.29% and c by 0.42%.", "The integral of the spin density's size, which is 1.65 μB per atom, changes by −2.73% when squeezed and by +2.40% when stretched, so d ln m/d ln V is 1.28. The net moment changes by −0.325 and +0.282 μB per formula unit."]}, "run_times": {"this_property": ["r²SCAN relaxation in a fixed cell, 7 runs (8 atoms, 864 k-points, spin-polarised): from 15 s (1 step) to 34 s (4 steps) on 16 vCPUs (AMD EPYC), summing to 2.6 min."]}}